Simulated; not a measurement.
{"formula": "La3YbCu2O8", "space_group": "P4mm", "property": "Bader charges", "method": {"name": "r²SCAN+U (U = 3 eV on Cu), with Bader's analysis of the density", "program": "our DFT code", "known_error": "In our tests on over 100 crystals, our DFT code's and VASP's mean charges of an element differed by 0.01 e in the median, and by about 0.3 e at most, in perchlorates, where our DFT code's match a calculation with all the electrons."}, "notes": ["Sites are numbered by element in the order of the structure's list, and are given only where an element's atoms differ by 0.05 e or more.", "A Bader charge is not an oxidation state: in a salt it's usually smaller, and in an alloy it also counts how the atoms share the space.", "Our own script averages the atoms' charges, and gives any maximum of the density on a bond between two like atoms of a non-metal or metalloid to those atoms.", "The values leave out spin–orbit coupling.", "The remaining notes are on the crystal's structure and ground state.", "r²SCAN binds trivalent Yb too weakly, by about 0.6 eV for each Yb atom beyond its usual error, and divalent YbCl₂ by 0.4, in our tests against measurement. It also puts Yb's filled 4f levels too high, which narrows the gap of a compound of divalent Yb or closes it.", "Beside the open 4f shell of trivalent Ce, Eu or Yb, the gap in r²SCAN+U usually opens at the 4f levels, and was 4 to 8 times too narrow in our tests on five oxides.", "r²SCAN+U can choose the wrong magnetic order, or give one to a crystal that really has none."], "caution": "The crystal's structure or ground state is in some doubt; see the notes after the results.", "values": {"mean_charges_e": {"La": 2.1, "Yb": 2.14, "Cu": 1.05, "O": -1.32}, "charges_of_unlike_sites_e": {"O1": -1.27, "O2": -1.35, "O3": -1.28, "O4": -1.37}, "mean_basin_volumes_Å3": {"La": 17.6, "Yb": 12.4, "Cu": 12.0, "O": 12.8}}, "structure": {"cell": {"a": 3.947, "c": 12.324}, "sites": [["La", "1a", 0, 0, 0], ["La", "1a", 0, 0, 0.3048], ["La", "1b", 0.5, 0.5, 0.5153], ["Yb", "1b", 0.5, 0.5, 0.8053], ["Cu", "1a", 0, 0, 0.6727], ["Cu", "1b", 0.5, 0.5, 0.1528], ["O", "2c", 0.5, 0, 0.1526], ["O", "2c", 0.5, 0, 0.4101], ["O", "2c", 0.5, 0, 0.6688], ["O", "2c", 0.5, 0, 0.8948]], "relaxed_in": "r²SCAN+U (U = 3 eV on Cu)", "starting_structure": "a guess, made by putting other elements into another crystal's structure, and relaxing or resizing it with learned potentials"}, "ground_state": {"method": "r²SCAN+U", "program": "our DFT code", "energy_above_hull_meV_per_atom": 29, "magnetic_order": "antiferromagnetic"}, "notes_on_the_results": {"notes": ["The remaining notes are on the crystal's structure and ground state.", "A further run with spin–orbit coupling ended with markedly other moments than the ground state's, which may or may not be the coupling's doing."]}, "run_times": {"this_property": ["Our DFT code, r²SCAN+U single point with Bader charges (28 atoms, 100 k-points, spin-polarised): 7.6 min on 16 vCPUs (Intel Xeon)."]}}